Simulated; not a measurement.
{"formula": "Na2Ta4O11", "space_group": "R-3c", "property": "point defect", "of": {"defect": "Ni on Ta's site", "site": ["Ta", "18e", 0.3633, 0, 0.25]}, "method": {"name": "DD-RSH-CAM supercell at one k-point, with the atoms held where r²SCAN left them after a search in PBEsol, and corrected for its size", "program": "VASP 6.6.1, with our DFT code for the band gap and the permittivities, and pydefect 0.10.1 for the correction", "known_error": "Only four levels of V to Ni in semiconductors were checked, which were 0.5 eV from measured ones on average and up to 1.2."}, "notes": ["The remaining notes are on the crystal's structure and ground state.", "In a wide-gap oxide of Ti, V, Nb, Ta, Mo or W, the gap in r²SCAN is typically 0 to 15% below the measured edge of absorption, by our tests.", "With spin–orbit coupling a gap in r²SCAN is usually too narrow, so it needn't be nearer the real one than the gap without."], "caution": "Some of these results are doubtful; see the notes after them.", "values": {"stable_charges": null, "transition_levels": null}, "structure": {"cell": {"a": 6.212, "c": 36.685}, "sites": [["Na", "12c", 0, 0, 0.1655], ["Ta", "6b", 0, 0, 0], ["Ta", "18e", 0.3633, 0, 0.25], ["O", "12c", 0, 0, 0.0939], ["O", "18e", 0.752, 0, 0.25], ["O", "36f", 0.0319, 0.2775, 0.5307]], "relaxed_in": "r²SCAN", "starting_structure": "a measured one from the Crystallography Open Database"}, "ground_state": {"method": "r²SCAN", "program": "our DFT code", "energy_above_hull_meV_per_atom": 0, "magnetic_order": "none"}, "notes_on_the_results": {"notes": ["Charges from +3 to −3 were calculated, in a supercell of 102 atoms whose images lie 10.8 Å apart. There, at one mean-value k-point, away from Γ, VASP relaxed 33 defect structures with PBEsol, and then, with r²SCAN, the best at each charge that the defect held. A relaxation stops, often at its first step in the second functional, once it is predicted to gain under 4 meV more in the first or 8 meV in the second, and that gain is counted. One that runs out of steps may have up to 50 meV left. The size correction (after Kumagai and Oba) uses a static permittivity of 43 to 75 by axis. Of two sites it is on the one that is lowest at a charge of −3, by 0.23 eV in PBEsol. Its other charges were started only there, and on another site its levels may differ.", "VASP then ran DD-RSH-CAM on eight of the defect's structures and on the perfect cell, with the atoms held. Those are the states that were stable in r²SCAN or might become so, with any other spin that lay lowest in PBEsol but that neither of the two could hold, and the hybrid hasn't tested any other charge. The valence-band top is the perfect cell's highest level, moved by r²SCAN's step from its k-point to the true top, and the gap of 6.2 eV is DD-RSH-CAM's by our DFT code. These values leave out spin–orbit coupling, which narrows the ground state's gap by 0.13 eV. DD-RSH-CAM's share of exact exchange falls from 100% at short range to 21% at long range, which is the inverse of the crystal's electronic permittivity, and is half way between at 0.4 Å. Where a band edge is made of d levels whose shell isn't full, DD-RSH-CAM's gap can be far too wide: by 1 to 3 eV in the monoxides from MnO to NiO (Liu et al., 2020, J. Phys.: Condens. Matter 32, 015502). In our tests it is 0.7 eV too wide in TiO₂, whose shell is empty, and in LiCoO₂, whose cobalt has no moment, it is 6.5 eV where HSE06 gives 4.2.", "Its levels in DD-RSH-CAM aren't settled, since not every run finished soundly.", "Counting from the valence-band top, the study from r²SCAN's energies, in HSE06's gap of 5.0 eV, has (+3/+2) at 0.22 eV; (+2/+1) at 0.95 eV; (+1/−1) at 1.25 eV; (−1/−2) at 2.13 eV; (−2/−3) at 2.48 eV. That puts (+3/+2) 4.80 eV, (+2/+1) 4.06 eV, (+1/−1) 3.76 eV, (−1/−2) 2.88 eV and (−2/−3) 2.53 eV below HSE06's conduction-band bottom.", "These further numbers aren't settled. By DD-RSH-CAM's own states, at +3, +2, +1, 0, −1, −2 and −3, (+3/+2) lies 1.75 eV above the valence-band top, (+2/−3) lies 1.94 eV above the valence-band top and the metastable (0/−1) lies 2.43 eV above the valence-band top.", "The remaining notes are on the crystal's structure and ground state.", "The ground state's band edges weren't searched for again with spin–orbit coupling, so its gap with that may be too wide."]}, "run_times": {"this_property": ["Our DFT code, r²SCAN DFPT permittivity and Born charges with their ground state (34 atoms, 32 k-points, further k-points of its own for the field's response): 20 s on 16 vCPUs (AMD EPYC).", "Our DFT code, RPA@r²SCAN dielectric matrix at one q-point with its ground state (34 atoms, 4 k-points, 1,705 empty bands, 150 eV screening cutoff): 1.8 min on 16 vCPUs (Intel Xeon).", "Our DFT code, DD-RSH-CAM single point (34 atoms, 16 k-points): 38 s on 16 vCPUs (AMD EPYC).", "Our DFT code, r²SCAN single point (34 atoms, 32 k-points): 26 s on 4 vCPUs (Intel Xeon).", "Our DFT code, HSE06 single point (34 atoms, 16 k-points): 34 s on 16 vCPUs (AMD EPYC).", "Our DFT code, r²SCAN single point with band energies (34 atoms, 50 k-points, bands at 4 k-points): 13 s on 4 vCPUs (AMD EPYC).", "Our DFT code, r²SCAN DFPT Γ-point phonons, permittivity and Born charges with their ground state (34 atoms, 32 k-points, further k-points of its own for the field's response): 93 s on 16 vCPUs (AMD EPYC).", "pydefect, finite-size charge corrections, 59 runs: 2 to 3 s each on 4 vCPUs, summing to 2.0 min.", "Its runs, timed or not, include those on the perfect crystal, and the semilocal search for the defect's structures."]}}